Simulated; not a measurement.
{"formula": "FrAuBr2Cl", "space_group": "I4/mmm", "property": "spin–orbit splittings at the band edges", "method": {"name": "r²SCAN with spin–orbit coupling", "program": "dft", "known_error": "In our tests on 11 semiconductors with no atom heavier than tellurium, r²SCAN's split-off energies were typically 5% under the measured ones (in Carrier and Wei, arXiv:cond-mat/0403409), while its gaps are usually too narrow, and its spin splittings have had only one test against measurement (Sakano et al., arXiv:1205.3005)."}, "notes": ["The bands, and so the gap, were made self-consistent with spin–orbit coupling, with no atom moved.", "The crystal has an inversion, which with time reversal keeps every level twofold, so no band's spins are split.", "Coordinates of k are in the reciprocal axes of the conventional cell.", "The remaining notes are on the crystal's structure and ground state.", "Nearly all the compounds of Fr from which the hull is built are copies of like elements' compounds, so a missing competing phase is likelier than usual."], "caution": "The crystal's structure or ground state is in some doubt; see the notes after the results.", "structure": {"cell": {"a": 7.685, "c": 11.01}, "sites": [["Fr", "4d", 0, 0.5, 0.25], ["Au", "2a", 0, 0, 0], ["Au", "2b", 0, 0, 0.5], ["Br", "8h", 0.2289, 0.2289, 0], ["Cl", "4e", 0, 0, 0.2895]], "relaxed_in": "r²SCAN+rVV10", "starting_structure": "a guess, made by putting other elements into another crystal's structure, with its cell estimated from like compounds, by learned potentials and a fit to DFT's volumes"}, "values": {"r²SCAN_gap_without_the_coupling_eV": 0.51, "r²SCAN_gap_with_the_coupling_eV": 0.48, "valence_top_at": "near k = (0.42, 0, 0)", "conduction_bottom_at": "near k = (0.49, 0, 0)", "valence_spin_splitting_meV": 0, "valence_spin_splitting_coefficient_α_eV_Å": 0, "conduction_spin_splitting_meV": 0, "conduction_spin_splitting_coefficient_α_eV_Å": 0}, "ground_state": {"method": "r²SCAN+rVV10", "program": "dft", "energy_above_hull_meV_per_atom": 0, "magnetic_order": "none"}, "notes_on_the_results": {"notes": ["Without the coupling, neither edge is a threefold level that lies clear of the other bands, so no split-off energy is given.", "The remaining notes are on the crystal's structure and ground state.", "In our tests on compounds of Rh, Ir, Pd, Pt or Au with oxygen or a halogen, so narrow a gap in r²SCAN+rVV10 was typically 45 to 65% narrower than HSE06's, which may itself be too wide."]}, "run_times": {"this_property": ["r²SCAN single point, 2 runs (10 atoms): 12 s (3×3×3 k-mesh) and 25 s (5×5×5 k-mesh) on 4 vCPUs (Intel Xeon).", "r²SCAN single point with band energies, 4 runs (10 atoms, 75 k-points): from 22 s (bands at 22 k-points) to 54 s (bands at 44 k-points) on 4 vCPUs (Intel Xeon), summing to 2.5 min.", "r²SCAN+SOC single point with band energies (10 atoms, 75 k-points, with a search for the band edges over many further k-points): 5.2 min on 16 vCPUs (Intel Xeon).", "Together these used 96 vCPU-minutes."]}}